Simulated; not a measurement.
{"formula": "C28H22Cd3O20P4", "space_group": "P-1", "property": "band gap under pressure", "method": {"name": "r²SCAN+rVV10, from cells of slightly less and more volume with the shape and atoms relaxed, at 0 K", "program": "dft", "known_error": "In our tests of r²SCAN on nine mostly stiff crystals without moments, the gap's dE/d ln V was on average 1.0 eV from the measured one and its dE/dP 7 meV per GPa, though a soft crystal's error per GPa can be many times that."}, "notes": ["The remaining notes are on the crystal's structure and ground state.", "The gap in r²SCAN+rVV10 is typically 20 to 30% too narrow, by our tests."], "caution": "Some of these results are doubtful; see the notes after them.", "structure": {"cell": {"a": 5.613, "b": 7.848, "c": 18.544, "alpha": 92.81, "beta": 96.71, "gamma": 99.06}, "sites": [["Cd", "1a", 0, 0, 0], ["Cd", "2i", 0.4092, 0.6991, 0.0183], ["H", "2i", 0.0072, 0.3433, 0.0931], ["H", "2i", 0.0944, 0.913, 0.7545], ["H", "2i", 0.1175, 0.7873, 0.6308], ["H", "2i", 0.1807, 0.0987, 0.5082], ["H", "2i", 0.2018, 0.3641, 0.2938], ["H", "2i", 0.2232, 0.2367, 0.1698], ["H", "2i", 0.3206, 0.8002, 0.1964], ["H", "2i", 0.3454, 0.9115, 0.3254], ["H", "2i", 0.3233, 0.5643, 0.4923], ["H", "2i", 0.3925, 0.3264, 0.6689], ["H", "2i", 0.4208, 0.4363, 0.798], ["C", "2i", 0.0084, 0.1188, 0.5904], ["C", "2i", 0.0215, 0.2016, 0.6645], ["C", "2i", 0.0526, 0.3252, 0.8084], ["C", "2i", 0.1656, 0.7708, 0.2262], ["C", "2i", 0.1805, 0.8329, 0.298], ["C", "2i", 0.2367, 0.3015, 0.6984], ["C", "2i", 0.2525, 0.3627, 0.7706], ["C", "2i", 0.2487, 0.852, 0.7442], ["C", "2i", 0.2623, 0.7836, 0.6745], ["C", "2i", 0.3537, 0.3016, 0.2826], ["C", "2i", 0.3674, 0.2325, 0.2133], ["C", "2i", 0.4317, 0.8419, 0.8011], ["C", "2i", 0.461, 0.705, 0.6612], ["C", "2i", 0.4793, 0.6211, 0.589], ["P", "2i", 0.0673, 0.3928, 0.9023], ["P", "2i", 0.4133, 0.928, 0.8917], ["O", "2i", 0.0547, 0.754, 0.0577], ["O", "2i", 0.1003, 0.4635, 0.0925], ["O", "2i", 0.1654, -0.007, 0.4347], ["O", "2i", 0.1718, 0.8407, 0.9171], ["O", "2i", 0.1966, 0.1692, 0.5566], ["O", "2i", 0.3012, 0.6327, 0.5381], ["O", "2i", 0.3262, 0.4723, 0.9341], ["O", "2i", 0.35, 0.4558, 0.4201], ["O", "2i", 0.3768, 0.1238, 0.0568], ["O", "2i", 0.4195, 0.1212, 0.8895]], "relaxed_in": "r²SCAN+rVV10", "starting_structure": "a measured one from the Crystallography Open Database"}, "values": {"gap_slope_with_pressure_meV_per_GPa": null, "gap_slope_with_log_volume_eV": null, "least_direct_gap_slope_with_log_volume_eV": null, "hydrostatic_bulk_modulus_GPa": null}, "ground_state": {"method": "r²SCAN+rVV10", "program": "dft", "energy_above_hull_meV_per_atom": 165, "band_gap_eV": 3.73, "magnetic_order": "none"}, "notes_on_the_results": {"notes": ["Under pressure the structure rearranges, with atoms moving by up to 0.14 Å, so the numbers that follow may be far off, and don't count as results. With 2% less and more volume (steps of 0.02 in ln V), and the shape and atoms relaxed, the pressure changes by +0.25 and −0.26 GPa, which is a bulk modulus of 12.7 GPa. Each 1% of volume changes a by 0.10%, b by 0.17% and c by 0.71%, and the angles too. The r²SCAN+rVV10 gap changes by −26 meV when squeezed and by +23 meV when stretched, so dE/d ln V is 1.23 eV and dE/dP is −96.8 meV per GPa. The least direct gap changes by −19 meV when squeezed and by +14 meV when stretched, so its dE/d ln V is 0.80 eV and its dE/dP is −63.4 meV per GPa."]}, "run_times": {"this_property": ["r²SCAN+rVV10 relaxation in a fixed cell, 11 runs (77 atoms, 56 k-points): from 37 s (1 step) to 2.9 min (8 steps) on 16 vCPUs (Intel Xeon), summing to 22 min.", "r²SCAN+rVV10 single point with band energies, 3 runs (77 atoms, 12 k-points, bands at 48 k-points): 32 to 51 s each on 16 vCPUs (Intel Xeon), summing to 2.0 min.", "Together these used 6.5 vCPU-hours."]}}